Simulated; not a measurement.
{"formula": "MgAg4", "space_group": "C2/m", "property": "optical response and colour of a metal", "method": {"name": "r²SCAN", "program": "dft", "known_error": "In our tests on 21 metals, its reflectance near 633 nm missed the measured one by 4 percentage points in the median, but by 19 to 28 in copper, TiN and AuAl₂, and in an earlier test by 38 in VN."}, "notes": ["The spectrum is that of independent particles, without local fields or spin–orbit coupling. The free electrons' damping isn't calculated, but taken as 0.1 eV. The transitions between bands are smeared by 0.1 eV, and their lifetimes, which would smooth peaks and dips, are left out.", "A reflectance is a flat surface's at normal incidence, and the colour is that of its mirror reflection in daylight. They and ε are means over polarisations. The film is free-standing and has that mean ε, and the sunlight is AM1.5G. The sphere is far smaller than the wavelength, and a value for a range is a mean over photon energy.", "r²SCAN puts the filled d bands of Ag too high, so any transitions from them begin too low, in a true metal by some tenths of an eV.", "The lowest plasmon is taken as the first energy at which ε₁ rises through zero with an ε₂ under 2, or under 5 if that zero is sharp. The strongest peak of energy loss can lie far higher.", "The remaining notes are on the crystal's structure and ground state.", "Another structure of this formula, one from Alexandria in space group I4/m, lies 27 meV per atom below the crystal."], "structure": {"cell": {"a": 9.645, "b": 3.009, "c": 7.074, "beta": 121.38}, "sites": [["Mg", "2a", 0, 0, 0], ["Ag", "4i", 0.1994, 0, 0.8004], ["Ag", "4i", 0.3993, 0, 0.6002]], "relaxed_in": "r²SCAN", "starting_structure": "a calculated one from the Alexandria database"}, "values": {"unscreened_plasma_energy_of_free_electrons_eV": 8.34, "least_unscreened_plasma_energy_over_polarisations_eV": 8.02, "polarisation_of_plasmon_and_onset": "none, as they are those of the mean ε", "lowest_plasmon_eV": 7.35, "interband_onset_eV": null, "reflectance_percent": {"450 nm": 71, "550 nm": 88, "633 nm": 94, "650 nm": 94}, "permittivity_at_633_nm": {"ε1": -17, "ε2": 2.5}, "interband_ε2": {"0.5 eV": 82, "0.75 eV": 21, "1 eV": 8.4, "1.25 eV": 4.4, "1.5 eV": 2.7, "2 eV": 1.6, "3 eV": 3.9, "5 eV": 3.5}, "plasmonic_quality_−ε1/ε2_at_633_nm": 6.8, "colour_CIELAB": {"L*": 95, "a*": -1, "b*": 13, "C*": 13}, "sunlight_absorbed_by_an_opaque_piece_percent": 11, "daylight_through_a_10_nm_film_percent": 53, "width_of_hyperbolic_range_eV": 0.0, "absorption_of_a_small_sphere_in_water_um2_per_um3": {"400 to 700 nm": 33, "700 to 1350 nm": 0.66}, "mean_interband_ε2_from_800_to_2500_nm": 17}, "ground_state": {"method": "r²SCAN", "program": "dft", "energy_above_hull_meV_per_atom": 28, "magnetic_order": "none"}, "notes_on_the_results": {"notes": ["The free electrons' plasma energy is 8.34 eV (8.8 at 9° from a, 8.2 along b and 8.0 nearly perpendicular to the ab plane). With the transitions between bands, the lowest plasmon lies at 7.35 eV, where the mean ε₁ rises through zero and ε₂, with the free electrons' part, is 1.8.", "Up to 8 eV, the mean ε₂ of the transitions between bands has a local peak of 4.1 at 3.2 eV. It is already over 1 at 0.3 eV, the lowest energy that is looked at, so no onset is given. A clear window, in which it stays under 1 just above the plasmon, is looked for only where the plasmon lies under 5 eV.", "At 633 nm, depending on the polarisation, the reflectance runs from 93 to 95%, a contrast of 2 points.", "The absorption of a small sphere of it in water has no strong, clear peak between 0.5 and 5 eV, but rises to 110 μm² per μm³ by 5 eV. The sphere's plasmon needs ε₁ near −3.5 and a small ε₂.", "From 7.27 eV to 7.43 eV, ε₁ is negative for one polarisation and positive for another. But to count as hyperbolic it has to be larger in size than ε₂ in both, and no such range is 0.05 eV wide. Within that stretch it comes nearest at 7.34 eV, where ε is −0.07 + 1.7i at 43° from c and 0.07 + 1.7i along b."]}, "run_times": {"this_property": ["r²SCAN single point with independent-particle optics (5 atoms, 735 k-points, 72 bands, k·p interpolation between the k-points): 1.8 min on 4 vCPUs (Intel Xeon)."]}}